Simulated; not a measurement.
{"formula": "Sc3ZrRh4", "space_group": "R-3m", "property": "orbital make-up of the electronic states", "method": {"name": "r²SCAN, with Löwdin's projections of the states", "program": "our DFT code", "known_error": "In our tests on 61 crystals, our DFT code and VASP agreed within 0.05 eV on a centre and 1 point on a share nine times in ten, but another choice of orbitals often changes a share by 10 to 60% of itself, and typically moves a centre by 0.1 eV, or by 0.3 for an early metal's d and 0.7 for a metal's p."}, "notes": ["Our DFT code projects the states on free atoms' orbitals, made orthogonal by Löwdin's method, and our own script averages over energy, so counts and shares are approximate.", "A shell's centre is the mean energy of the middle 80% of its filled states, over all its element's atoms, and its marks are the means around their 10% and 90% points. Its count includes its share of the bonds, so a formally empty shell has one too.", "Energies are from the Fermi level, and states are counted down to −12 eV, or −17 for Sc 3d and Zr 4d. A shell may have gaps between its marks, so its centre is a mean and needn't be a level. Weight in a distant band can pull a mark far out, and the centre too.", "Densities of states are of both spins, and are converged to about 5%, except beside narrow peaks and in dips. Those at the Fermi level are averaged over about 0.1 eV, so beside a steep edge they take in its tail.", "The rest of the states lies in shells that aren't named, such as most elements' outer s, or in no orbital, as between the atoms. Most metals' empty p shells aren't projected on, so their neighbours' counts and shares take in part of that weight.", "The d shell of Sc is wide enough to take in part of the neighbours' states, so its weight in the filled states and at the Fermi level can be too high."], "values": {"filled_shells": {"Sc 3d": {"electrons_per_atom": 1.8, "centre_eV": -2.86, "lower_mark_eV": -4.4, "upper_mark_eV": -0.8}, "Zr 4d": {"electrons_per_atom": 2.9, "centre_eV": -3.24, "lower_mark_eV": -4.7, "upper_mark_eV": -0.9}, "Rh 4d": {"electrons_per_atom": 8.4, "centre_eV": -3.15, "lower_mark_eV": -4.4, "upper_mark_eV": -1.9}}, "states_at_the_fermi_level_per_eV_per_atom": 0.66, "mean_states_per_eV_per_atom_in_ranges_from_the_fermi_level": {"−1.5 to 0 eV": 0.36, "−0.3 to 0 eV": 0.41, "0 to 0.3 eV": 0.77, "0 to 1.5 eV": 1.03}, "shares_at_the_fermi_level_percent": {"Rh 4d": 45, "Sc 3d": 25, "Zr 4d": 14, "the rest": 17}, "states_at_the_fermi_level_per_eV_per_atom_of_its_element": {"Sc 3d": 0.43, "Zr 4d": 0.71, "Rh 4d": 0.59}}, "structure": {"cell": {"a": 4.574, "c": 22.395}, "sites": [["Sc", "3a", 0, 0, 0], ["Sc", "6c", 0, 0, 0.252], ["Zr", "3b", 0, 0, 0.5], ["Rh", "6c", 0, 0, 0.1262], ["Rh", "6c", 0, 0, 0.3761]], "relaxed_in": "r²SCAN", "starting_structure": "a calculated one from the Alexandria database"}, "ground_state": {"method": "r²SCAN", "program": "our DFT code", "energy_above_hull_meV_per_atom": 14, "magnetic_order": "none"}, "notes_on_the_results": {"notes": ["Within 1.5 eV of the Fermi level the density of states, per eV and atom and averaged over about 0.1 eV, is highest (1.49) at the upper end of that range. Within 1.5 eV of the Fermi level it is lowest (0.24) at −0.55 eV."]}, "run_times": {"this_property": ["Our DFT code, r²SCAN single point with density of states (8 atoms, 9×9×9 k-mesh, 17×17×17 k-mesh for the density of states): 28 s on 16 vCPUs (AMD EPYC)."]}}